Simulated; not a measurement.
{"material": "amorphous SiO₂/largely crystalline HfO₂ with an oxide layer of 50% Sn and 50% W, at 10.9×10¹⁴ cations/cm²", "family": "thinner and thicker dipole layers between amorphous silica and largely crystalline hafnia", "design": {"dopant": "W", "codopant": "Sn", "share": 50, "cations": 12}, "added_cations_1e14_per_cm2": {"Sn": 5.44, "W": 5.44}, "method": "Learned potentials made this structure. NEP89 quenched the two films, and PET-MAD relaxed them, and then, with every mass set to 25 u, melted the middle of the stack at 5000 K, held it at 3200 K for 4.5 ps, cooled it to 1400 K in 9 ps and then to 100 K, and relaxed it. r²SCAN at 500 eV (PAW, Γ point, dipole correction) then relaxed it for up to 12 steps, towards 0.12 eV/Å. Atoms tagged 0 stayed where the potentials put them, and those tagged 2 moved as one body. The undoped stacks' and crystalline oxides' values were calculated beforehand in the DFT code, with the same PAW files. A threshold shift is the vacuum step of a blank, which is the same stack with a layer of HfO₂, less this stack's. The blank's layer has as many cations as this one. What HSE06 adds to the blank is taken from a blank with eight. No cell was tested for whether bonds still join the silica to the hafnia.", "check_against_measurements": "At this dose the method failed its check. With La, Al and Y, mean shifts from the blank were 0.37 V off, where predicting no shift gives 0.29, though the three came out in the measured order. From the stack with no layer, which wasn't the check's zero, they were 0.20 V off. The measured values were interpolated or scaled from other doses, and the other elements and quantities are unchecked at this one. No measured shift was compared for Sn. No measured shift was compared for W.", "limits": "There is no silicon channel, gate metal or fixed charge, and the layer was put at the interface by hand. The potentials have no explicit long-range electrostatics. PET-MAD's energies favour large dipoles more than r²SCAN's do, so it probably exaggerates differences between layers. The slab's free faces can set its gap. The melt's height is fixed by an assumed volume for each oxide, which the added thickness mostly repeats.", "note": "This is one small glass. Its step scatters from glass to glass by 0.6 to 1.2 V, depending on the layer, so only the mean of many is a prediction. A state's shares are as the DFT code divides it among the atoms, and another division would give other shares.", "zero_of_the_shifts": "The blank only adds HfO₂ to HfO₂, which should shift nothing, yet its vacuum step lies 0.41 ± 0.05 V from that of the stack with no layer, for an unknown cause. So the zero of these shifts is unsure by about that much, and those from the blank were mostly more negative than the measured ones.", "threshold_shift_of_all_cells_V": {"mean": -0.424, "standard_error": 0.084, "cells": 115, "mean_from_the_stack_with_no_layer": -0.031}, "r2SCAN": {"vacuum_step_hafnia_less_silica_eV": 0.252, "slab_gap_eV": 1.348, "highest_filled_state_shares": {"O": 0.95, "Si": 0.0, "Hf": 0.05, "W": 0.0, "Sn": 0.0}, "lowest_empty_state_shares": {"O": 0.53, "Si": 0.03, "Hf": 0.0, "W": 0.1, "Sn": 0.33}, "threshold_shift_V": -1.504, "largest_force_left_eV_per_angstrom": 0.908, "dopants": {"Sn": {"effective_coordination_number": 4.59, "oxygen_bond_angstrom": 1.997, "share_of_its_oxygens_on_Si": 0.23, "share_of_its_oxygens_on_Hf": 0.35}, "W": {"effective_coordination_number": 4.29, "oxygen_bond_angstrom": 1.83, "share_of_its_oxygens_on_Si": 0.04, "share_of_its_oxygens_on_Hf": 0.37}}, "Si_O_Si_bridges": 45, "oxygens_on_one_Si": 6, "O_O_bonds": 0}, "structure_from_the_learned_potentials": {"cell_angstrom": [10.5, 10.5, 32.0], "elements": "O O O O Si O O Si Si Si O O Si O O O O Si Si O O O O O Si Si O Si O O O O O Si Si Si O Si Si Si Si O O O O O O Si O O O O O O O O O O Si Si Si O O Si O O Si O O O Si O O O Hf O O Hf O O O Hf O O Hf O Hf Hf O O O O Hf Hf Hf O O O Hf Hf O O O O O O O Hf Hf Hf Hf O O Hf Hf O O O O Hf O O Hf Hf O Hf O Hf O O O Hf O O O O O O Hf O O O O O W O W O Sn W W O Sn O Sn O O O O O Sn O Sn O O O Sn O O O O O O O W O W O O O O O O O O O", "tags": "010010111110011101101110100110101000000001110010011010100001000001101110212112121222212221121112211222222211111112221111121121121212121222221211111111111111111111111111111111111111111111", "positions_angstrom": [[6.782, 2.084, 7.54], [7.932, 6.569, 12.94], [2.41, 1.189, 8.337], [6.141, 0.869, 5.3], [2.001, 5.586, 12.17], [6.708, 7.78, 6.569], [5.693, 7.616, 11.964], [0.076, 2.012, 10.939], [0.157, 5.045, 9.829], [7.294, 7.904, 12.265], [4.074, 6.866, 21.132], [4.824, 8.987, 5.421], [7.979, 6.825, 6.987], [2.767, 4.127, 12.427], [4.572, 6.283, 9.821], [1.492, 5.5, 10.634], [10.348, 5.186, 8.222], [2.457, 0.426, 9.77], [8.311, 6.905, 9.872], [9.706, 1.882, 7.943], [1.51, 1.3, 10.728], [7.524, 9.066, 13.345], [8.008, 8.207, 10.825], [5.014, 4.557, 7.737], [5.161, 0.975, 11.164], [10.426, 5.354, 6.607], [1.465, 5.712, 6.155], [8.865, 2.397, 13.105], [2.075, 9.389, 9.407], [2.702, 5.34, 8.432], [0.017, 3.475, 10.236], [10.083, 3.88, 6.05], [10.316, 1.955, 12.53], [9.359, 0.531, 8.777], [7.016, 2.098, 5.927], [4.957, 0.007, 6.028], [5.346, 5.989, 5.479], [6.513, 0.741, 8.397], [1.21, 9.049, 8.06], [5.143, 7.518, 6.088], [9.977, 2.309, 6.396], [9.659, 6.18, 10.407], [7.781, 1.228, 13.405], [9.089, 3.187, 14.488], [9.336, 6.486, 6.111], [7.905, 10.429, 8.416], [3.844, 0.319, 10.542], [2.366, 6.455, 7.306], [0.948, 1.643, 6.061], [5.795, 10.486, 12.23], [6.126, 1.219, 9.889], [7.331, 5.355, 7.176], [7.207, 5.759, 10.294], [8.602, 1.874, 5.587], [3.96, 3.663, 10.054], [1.222, 7.476, 7.851], [6.362, 3.542, 5.527], [3.753, 7.246, 6.952], [2.174, 0.802, 6.741], [4.646, 6.548, 11.414], [5.979, 4.816, 6.457], [10.334, 9.829, 8.336], [5.356, 10.391, 7.626], [4.13, 4.898, 9.054], [1.809, 9.721, 6.713], [3.204, 6.715, 12.107], [4.115, 3.702, 11.681], [3.577, 0.885, 5.921], [9.476, 0.989, 10.301], [6.519, 4.127, 13.881], [6.77, 10.489, 13.532], [8.545, 7.534, 8.306], [7.703, 5.605, 24.873], [5.915, 9.396, 22.83], [2.451, 6.724, 25.17], [2.437, 7.089, 23.122], [9.594, 6.93, 22.864], [9.453, 1.472, 25.171], [9.38, 1.732, 23.066], [7.701, 8.131, 24.681], [6.12, 7.874, 19.204], [4.201, 4.14, 26.27], [4.193, 2.883, 24.687], [5.952, 8.096, 26.633], [2.451, 1.475, 25.171], [4.158, 4.643, 20.073], [5.954, 6.722, 25.165], [4.201, 9.389, 26.268], [2.454, 5.29, 26.7], [0.926, 4.902, 19.868], [6.485, 5.31, 19.08], [0.698, 8.13, 24.684], [5.977, 0.366, 21.462], [9.429, 0.376, 21.429], [7.664, 2.992, 22.533], [5.955, 5.288, 26.693], [0.7, 2.881, 24.689], [2.493, 9.589, 22.668], [2.417, 0.664, 21.253], [5.953, 1.473, 25.17], [9.452, 2.845, 26.641], [2.449, 8.097, 26.639], [5.952, 0.037, 26.696], [2.453, 0.039, 26.697], [4.201, 0.358, 24.878], [7.701, 2.88, 24.686], [9.27, 5.197, 18.821], [7.731, 8.129, 22.575], [9.696, 5.952, 20.816], [0.673, 3.033, 22.589], [4.128, 8.305, 22.592], [6.174, 0.054, 19.353], [9.41, 4.185, 21.926], [0.702, 9.386, 26.268], [7.702, 9.385, 26.266], [9.453, 0.035, 26.698], [10.416, 2.163, 18.592], [9.469, 9.459, 22.87], [5.95, 6.914, 22.948], [0.98, 8.605, 19.185], [1.87, 0.166, 19.005], [7.703, 0.356, 24.879], [7.948, 8.919, 18.947], [5.866, 5.836, 20.958], [9.451, 8.094, 26.636], [0.795, 8.345, 22.615], [1.929, 4.478, 22.372], [7.704, 4.139, 26.266], [6.318, 4.231, 21.91], [9.451, 5.288, 26.695], [3.415, 1.091, 14.947], [0.703, 4.137, 26.273], [2.252, 1.7, 22.98], [5.951, 2.848, 26.638], [4.364, 1.564, 20.96], [0.703, 0.354, 24.878], [0.704, 5.603, 24.879], [2.451, 2.847, 26.643], [9.454, 6.722, 25.166], [4.193, 8.133, 24.684], [10.303, 5.186, 16.176], [4.201, 5.607, 24.878], [9.511, 7.876, 19.677], [7.432, 10.459, 17.362], [4.673, 0.933, 16.071], [7.883, 7.635, 17.355], [1.55, 1.908, 18.176], [4.23, 9.617, 20.864], [4.559, 9.098, 18.908], [0.355, 9.957, 15.983], [6.645, 6.304, 17.576], [0.919, 5.854, 13.285], [10.154, 6.716, 14.633], [7.707, 9.476, 21.054], [7.394, 3.392, 15.486], [2.867, 8.134, 18.925], [0.522, 1.623, 21.154], [8.297, 3.277, 11.84], [6.283, 2.589, 18.846], [1.313, 0.966, 16.484], [4.382, 2.798, 19.38], [5.145, 5.004, 11.926], [2.521, 5.593, 20.903], [5.914, 0.053, 14.886], [7.723, 1.656, 20.954], [1.632, 3.76, 17.561], [7.245, 4.862, 12.203], [3.752, 1.926, 17.612], [0.973, 6.77, 17.96], [4.832, 2.327, 12.024], [1.048, 7.112, 20.928], [4.429, 9.899, 17.085], [1.16, 8.65, 15.114], [10.316, 9.256, 17.558], [0.34, 5.131, 17.896], [7.748, 6.634, 21.111], [7.616, 1.338, 18.481], [0.665, 9.659, 20.951], [5.112, 6.734, 16.936], [7.355, 5.098, 16.444], [6.228, 1.61, 23.054], [2.4, 2.494, 19.762], [5.741, 2.425, 15.996], [8.962, 0.272, 19.317], [9.463, 10.391, 15.095], [8.224, 2.412, 17.166]]}, "structure_after_r2SCAN": {"cell_angstrom": [10.5, 10.5, 32.0], "elements": "O O O O Si O O Si Si Si O O Si O O O O Si Si O O O O O Si Si O Si O O O O O Si Si Si O Si Si Si Si O O O O O O Si O O O O O O O O O O Si Si Si O O Si O O Si O O O Si O O O Hf O O Hf O O O Hf O O Hf O Hf Hf O O O O Hf Hf Hf O O O Hf Hf O O O O O O O Hf Hf Hf Hf O O Hf Hf O O O O Hf O O Hf Hf O Hf O Hf O O O Hf O O O O O O Hf O O O O O W O W O Sn W W O Sn O Sn O O O O O Sn O Sn O O O Sn O O O O O O O W O W O O O O O O O O O", "tags": "010010111110011101101110100110101000000001110010011010100001000001101110212112121222212221121112211222222211111112221111121121121212121222221211111111111111111111111111111111111111111111", "positions_angstrom": [[6.782, 2.084, 7.54], [8.45, 6.742, 13.008], [2.41, 1.189, 8.337], [6.141, 0.869, 5.3], [2.108, 5.6, 12.144], [6.708, 7.78, 6.569], [5.987, 7.314, 12.135], [0.104, 2.021, 10.945], [0.226, 5.063, 9.82], [7.503, 7.968, 12.336], [4.008, 7.209, 20.893], [4.824, 8.987, 5.421], [7.979, 6.825, 6.987], [2.821, 4.123, 12.405], [4.638, 6.256, 9.852], [1.57, 5.527, 10.624], [10.348, 5.186, 8.222], [2.452, 0.417, 9.764], [8.417, 6.966, 9.871], [9.706, 1.882, 7.943], [1.544, 1.314, 10.742], [7.598, 9.134, 13.403], [8.107, 8.253, 10.854], [5.014, 4.557, 7.737], [5.163, 0.886, 11.144], [10.426, 5.354, 6.607], [1.465, 5.712, 6.155], [8.824, 2.415, 13.045], [2.05, 9.382, 9.418], [2.702, 5.34, 8.432], [0.084, 3.5, 10.256], [10.083, 3.88, 6.05], [10.3, 1.948, 12.532], [9.359, 0.531, 8.777], [7.016, 2.098, 5.927], [4.957, 0.007, 6.028], [5.346, 5.989, 5.479], [6.513, 0.741, 8.397], [1.21, 9.049, 8.06], [5.143, 7.518, 6.088], [9.977, 2.309, 6.396], [9.771, 6.252, 10.393], [7.68, 1.274, 13.069], [8.996, 3.142, 14.459], [9.336, 6.486, 6.111], [7.905, 10.429, 8.416], [3.855, 0.264, 10.487], [2.366, 6.455, 7.306], [0.948, 1.643, 6.061], [5.757, 10.324, 12.174], [6.143, 1.198, 9.897], [7.331, 5.355, 7.176], [7.325, 5.821, 10.317], [8.602, 1.874, 5.587], [3.939, 3.633, 10.02], [1.222, 7.476, 7.851], [6.362, 3.542, 5.527], [3.753, 7.246, 6.952], [2.174, 0.802, 6.741], [4.795, 6.435, 11.46], [5.979, 4.816, 6.457], [10.334, 9.829, 8.336], [5.356, 10.391, 7.626], [4.13, 4.898, 9.054], [1.809, 9.721, 6.713], [3.362, 6.676, 12.151], [4.145, 3.628, 11.642], [3.577, 0.885, 5.921], [9.508, 0.999, 10.297], [6.676, 4.613, 13.89], [6.739, 10.535, 13.472], [8.545, 7.534, 8.306], [7.609, 5.889, 24.645], [5.792, 9.699, 22.601], [2.357, 7.008, 24.942], [2.335, 7.338, 22.836], [9.493, 7.211, 22.608], [9.359, 1.756, 24.943], [9.276, 2.022, 22.794], [7.607, 8.415, 24.453], [5.973, 8.218, 18.984], [4.107, 4.424, 26.042], [4.099, 3.167, 24.459], [5.857, 8.38, 26.405], [2.357, 1.759, 24.943], [4.034, 4.949, 19.897], [5.859, 7.006, 24.937], [4.106, 9.673, 26.04], [2.36, 5.574, 26.472], [1.036, 5.301, 19.324], [6.319, 5.693, 18.874], [0.604, 8.414, 24.456], [5.835, 0.672, 21.241], [9.352, 0.663, 21.176], [7.569, 3.283, 22.315], [5.86, 5.572, 26.466], [0.605, 3.165, 24.461], [2.374, 9.876, 22.508], [2.299, 0.911, 21.118], [5.858, 1.757, 24.942], [9.358, 3.129, 26.414], [2.355, 8.381, 26.411], [5.857, 0.321, 26.468], [2.358, 0.323, 26.47], [4.107, 0.642, 24.65], [7.607, 3.164, 24.458], [9.181, 5.472, 18.588], [7.611, 8.456, 22.362], [9.523, 6.26, 20.636], [0.552, 3.312, 22.369], [4.036, 8.596, 22.398], [6.04, 0.378, 19.168], [9.3, 4.468, 21.622], [0.607, 9.67, 26.04], [7.608, 9.669, 26.039], [9.358, 0.319, 26.47], [10.334, 2.282, 18.342], [9.39, 9.744, 22.608], [5.852, 7.214, 22.71], [0.837, 8.89, 18.927], [1.772, 0.406, 18.598], [7.608, 0.64, 24.652], [7.798, 9.266, 18.732], [5.764, 6.121, 20.783], [9.357, 8.378, 26.408], [0.687, 8.621, 22.395], [1.7, 4.774, 21.928], [7.609, 4.423, 26.038], [6.226, 4.517, 21.702], [9.357, 5.572, 26.468], [3.445, 1.274, 14.691], [0.608, 4.421, 26.045], [2.152, 2.008, 22.752], [5.856, 3.132, 26.41], [4.159, 1.875, 20.683], [0.608, 0.638, 24.65], [0.61, 5.887, 24.652], [2.356, 3.131, 26.415], [9.36, 7.006, 24.938], [4.099, 8.417, 24.456], [9.834, 5.642, 15.834], [4.107, 5.891, 24.651], [9.386, 8.204, 19.414], [7.318, 10.914, 17.201], [4.651, 1.222, 15.882], [7.662, 8.035, 17.1], [1.432, 2.117, 17.815], [4.068, 9.934, 20.666], [4.377, 9.384, 18.742], [-0.028, 10.176, 15.666], [6.395, 6.727, 17.39], [0.998, 5.935, 13.22], [10.099, 6.779, 14.324], [7.575, 9.81, 20.859], [7.417, 3.725, 15.511], [2.72, 8.34, 18.77], [0.467, 1.918, 20.902], [8.377, 3.385, 11.794], [6.078, 2.926, 18.623], [1.135, 1.026, 16.042], [4.204, 3.131, 19.141], [5.241, 4.862, 11.842], [2.432, 6.001, 20.648], [5.91, 0.17, 14.812], [7.618, 1.997, 20.63], [1.19, 3.982, 16.983], [7.384, 4.982, 12.16], [3.647, 2.284, 17.296], [0.791, 7.154, 17.482], [4.821, 2.237, 12.0], [0.887, 7.39, 20.667], [4.297, 10.232, 16.953], [0.236, 8.634, 14.56], [10.102, 9.559, 17.278], [0.225, 5.479, 17.664], [7.645, 6.96, 20.878], [7.472, 1.71, 18.412], [0.618, 9.951, 20.701], [4.849, 7.106, 16.735], [7.109, 5.465, 16.33], [6.145, 1.903, 22.783], [2.196, 2.909, 19.287], [5.741, 2.683, 15.679], [8.862, 0.538, 19.121], [9.039, 10.932, 15.131], [8.166, 2.885, 17.207]]}, "run_times": ["melt and quench of 2 cells with the learned potential PET-MAD, 64 runs (186 atoms): 2,515 to 9,291 s each on 4 vCPUs (AMD EPYC, Intel Xeon).", "r²SCAN relaxation, 127 runs (186 atoms): 167 to 864 s each on 16 vCPUs (AMD EPYC, Intel Xeon).", "HSE06 single point, 4 runs (186 atoms): 613 to 890 s each on 16 vCPUs (AMD EPYC)."]}